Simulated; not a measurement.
{"series": "Core levels of the products of the adsorption of H2O2 on the bare (110) faces of zinc-blende semiconductors", "what_changes": "the compound", "about": "These values are gathered from the members' own records, and the series may have further members that aren't given here. A pair of members is compared in the methods that have both. The methods disagree on it if two put it in opposite orders, each by more than any stated margin, and it's otherwise too close to tell if one is within that margin. Signs are counted likewise. A percentage is null where the mean size is within the margin. Agreement between methods doesn't show that they're right.", "quantities": [{"quantity": "O 1s binding energy from the clean face's vacuum level, in eV", "methods_and_checks": ["Plane-wave PAW DFT in VASP 6.6.1, as the difference of total energies with and without a core hole, corrected on a surface for the hole's periodic images. Each functional takes the same structure, which r²SCAN+rVV10 in our DFT code relaxed, mostly from a learned potential's proposal. Each element's binding energies are tied to one measured line, so the functionals' agreement on their size shows little, and it's their changes between members that test them. The runs have a frozen core, and on our test molecules r²SCAN's 2p shifts of Al, Si, P and S were on average 6 to 7% larger than all-electron PySCF's, by up to 0.6 eV, and some metals' were off by as large a share or more. A small shift whose initial- and final-state parts nearly cancel can be off by a larger one. A member with unlike atoms of an element gives the sort that its note names. Unless the quantity names an element, that atom can be of another element from one member to the next, as the one that binds comes first. Outside metals each face has its own zero, its vacuum level, so a change of binding energy between faces includes that of their potentials, and spectra wouldn't show it as it stands. Members can differ in their site and coverage, and their own records have the known errors."], "members": [{"member": "bare GaAs(110)", "note": "1s of O, bonded to Ga and As of the surface; its sort is unchecked against measurements", "r²SCAN": 535.18, "HSE06": 535.08, "PBEsol": 535.29}, {"member": "bare InP(110)", "note": "1s of O, bonded to P of the surface; its sort is unchecked against measurements", "r²SCAN": 534.7, "HSE06": 534.52, "PBEsol": 534.83}, {"member": "bare In₀.₅Ga₀.₅As(110)", "note": "1s of O in OH, bonded to H, and to Ga of the surface; its sort is unchecked against measurements", "r²SCAN": 535.65, "HSE06": 535.55, "PBEsol": 535.72}], "agreement": {"margin": 0.1, "all methods": {"on_each_member's_sign": {"agree": 3, "disagree": 0}, "on_each_pair's_order": {"agree": 3, "disagree": 0}}, "HSE06 against r²SCAN": {"on_each_member's_sign": {"agree": 3, "disagree": 0}, "on_each_pair's_order": {"agree": 3, "disagree": 0}, "mean_difference": -0.127, "mean_absolute_difference_as_percent_of_the_mean_size": 0.0, "mean_absolute_difference_in_changes_between_members_as_percent_of_their_mean_size": 8.4}, "PBEsol against r²SCAN": {"on_each_member's_sign": {"agree": 3, "disagree": 0}, "on_each_pair's_order": {"agree": 3, "disagree": 0}, "mean_difference": 0.103, "mean_absolute_difference_as_percent_of_the_mean_size": 0.0, "mean_absolute_difference_in_changes_between_members_as_percent_of_their_mean_size": 6.3}}}, {"quantity": "shift from free H2O2's O bonded to H and O, in eV", "methods_and_checks": ["Plane-wave PAW DFT in VASP 6.6.1, as the difference of total energies with and without a core hole, corrected on a surface for the hole's periodic images. Each functional takes the same structure, which r²SCAN+rVV10 in our DFT code relaxed, mostly from a learned potential's proposal. Each element's binding energies are tied to one measured line, so the functionals' agreement on their size shows little, and it's their changes between members that test them. The runs have a frozen core, and on our test molecules r²SCAN's 2p shifts of Al, Si, P and S were on average 6 to 7% larger than all-electron PySCF's, by up to 0.6 eV, and some metals' were off by as large a share or more. A small shift whose initial- and final-state parts nearly cancel can be off by a larger one. A member with unlike atoms of an element gives the sort that its note names. Unless the quantity names an element, that atom can be of another element from one member to the next, as the one that binds comes first. Outside metals each face has its own zero, its vacuum level, so a change of binding energy between faces includes that of their potentials, and spectra wouldn't show it as it stands. Members can differ in their site and coverage, and their own records have the known errors."], "members": [{"member": "bare GaAs(110)", "note": "1s of O, bonded to Ga and As of the surface; counted from free H2O2's O bonded to H and O; its sort is unchecked against measurements", "r²SCAN": -5.69, "HSE06": -5.81, "PBEsol": -5.68}, {"member": "bare InP(110)", "note": "1s of O, bonded to P of the surface; counted from free H2O2's O bonded to H and O; its sort is unchecked against measurements", "r²SCAN": -6.17, "HSE06": -6.37, "PBEsol": -6.14}, {"member": "bare In₀.₅Ga₀.₅As(110)", "note": "1s of O in OH, bonded to H, and to Ga of the surface; counted from free H2O2's O bonded to H and O; its sort is unchecked against measurements", "r²SCAN": -5.23, "HSE06": -5.34, "PBEsol": -5.25}], "agreement": {"margin": 0.1, "all methods": {"on_each_member's_sign": {"agree": 3, "disagree": 0}, "on_each_pair's_order": {"agree": 3, "disagree": 0}}, "HSE06 against r²SCAN": {"on_each_member's_sign": {"agree": 3, "disagree": 0}, "on_each_pair's_order": {"agree": 3, "disagree": 0}, "mean_difference": -0.143, "mean_absolute_difference_as_percent_of_the_mean_size": 2.5, "mean_absolute_difference_in_changes_between_members_as_percent_of_their_mean_size": 9.6}, "PBEsol against r²SCAN": {"on_each_member's_sign": {"agree": 3, "disagree": 0}, "on_each_pair's_order": {"agree": 3, "disagree": 0}, "mean_difference": 0.00667, "mean_absolute_difference_as_percent_of_the_mean_size": 0.4, "mean_absolute_difference_in_changes_between_members_as_percent_of_their_mean_size": 5.3}}}, {"quantity": "shift from the substrate's own line, of a surface atom that the species has changed, in eV", "methods_and_checks": ["Plane-wave PAW DFT in VASP 6.6.1, as the difference of total energies with and without a core hole, corrected on a surface for the hole's periodic images. Each functional takes the same structure, which r²SCAN+rVV10 in our DFT code relaxed, mostly from a learned potential's proposal. Each element's binding energies are tied to one measured line, so the functionals' agreement on their size shows little, and it's their changes between members that test them. The runs have a frozen core, and on our test molecules r²SCAN's 2p shifts of Al, Si, P and S were on average 6 to 7% larger than all-electron PySCF's, by up to 0.6 eV, and some metals' were off by as large a share or more. A small shift whose initial- and final-state parts nearly cancel can be off by a larger one. A member with unlike atoms of an element gives the sort that its note names. Unless the quantity names an element, that atom can be of another element from one member to the next, as the one that binds comes first. Outside metals each face has its own zero, its vacuum level, so a change of binding energy between faces includes that of their potentials, and spectra wouldn't show it as it stands. Members can differ in their site and coverage, and their own records have the known errors."], "members": [{"member": "bare GaAs(110)", "note": "2p3/2 of surface Ga bonded to 2 As, and to O of the species; its sort is unchecked against measurements", "r²SCAN": 0.49, "HSE06": 0.52, "PBEsol": 0.44}, {"member": "bare InP(110)", "note": "3d5/2 of surface In bonded to 3 P, and to O of the species; its sort is unchecked against measurements", "r²SCAN": -0.02, "HSE06": -0.02, "PBEsol": -0.01}, {"member": "bare In₀.₅Ga₀.₅As(110)", "note": "3d5/2 of surface As bonded to 2 Ga and In, and to O of the species; its sort is unchecked against measurements", "r²SCAN": 1.23, "HSE06": 1.23, "PBEsol": 1.09}], "agreement": {"margin": 0.1, "all methods": {"on_each_member's_sign": {"agree": 2, "disagree": 0, "too_close_to_tell": 1}, "on_each_pair's_order": {"agree": 3, "disagree": 0}}, "HSE06 against r²SCAN": {"on_each_member's_sign": {"agree": 2, "disagree": 0, "too_close_to_tell": 1}, "on_each_pair's_order": {"agree": 3, "disagree": 0}, "mean_difference": 0.01, "mean_absolute_difference_as_percent_of_the_mean_size": 1.7, "mean_absolute_difference_in_changes_between_members_as_percent_of_their_mean_size": 2.4}, "PBEsol against r²SCAN": {"on_each_member's_sign": {"agree": 2, "disagree": 0, "too_close_to_tell": 1}, "on_each_pair's_order": {"agree": 3, "disagree": 0}, "mean_difference": -0.06, "mean_absolute_difference_as_percent_of_the_mean_size": 11.5, "mean_absolute_difference_in_changes_between_members_as_percent_of_their_mean_size": 12.0}}}]}